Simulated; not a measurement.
{"formula": "Y4SnCSb", "space_group": "Cmcm", "property": "plasma frequency and Fermi velocity", "method": {"name": "r²SCAN", "program": "The DFT code and BoltzTraP2 26.3.1", "known_error": "In our tests on 28 metals, its plasma frequencies missed the measured ones by 13% in the median and were mostly too high, most of all in the magnets Fe and FeSn, at 1.7 and 2.6 times the measured."}, "notes": ["BoltzTraP2 interpolated the bands from 1750 irreducible k-points. The sums over the Fermi surface are at 300 K, without spin–orbit coupling. The plasma frequency is Drude's, unscreened. All electrons are taken to have one mean free path λ, which isn't calculated. Correlations that make electrons heavier are left out."], "values": {"plasma_frequency_eV": 2.36, "rms_fermi_velocity_1e5_m_per_s": 3.11, "resistivity_times_mean_free_path_1e-16_ohm_m2": 29.6, "lowest_plasma_frequency_eV": 2.33, "highest_plasma_frequency_eV": 2.38, "resistivity_times_mean_free_path_along_best_axis_1e-16_ohm_m2": 27.9, "resistivity_times_mean_free_path_along_worst_axis_1e-16_ohm_m2": 31.1}, "structure": {"cell": {"a": 6.78, "b": 15.779, "c": 6.784}, "sites": [["Y", "4c", 0, 0.0902, 0.25], ["Y", "4c", 0, 0.4082, 0.25], ["Y", "8d", 0.25, 0.25, 0], ["Sn", "4c", 0, 0.8914, 0.25], ["C", "4c", 0, 0.2502, 0.25], ["Sb", "4c", 0, 0.6084, 0.25]], "relaxed_in": "r²SCAN", "starting_structure": "a calculated one from the Alexandria database"}, "ground_state": {"method": "r²SCAN", "program": "dft", "energy_above_hull_meV_per_atom": 48, "magnetic_order": "none"}, "notes_on_the_results": {"notes": ["The plasma frequency is 2.38 eV along c, 2.38 along b and 2.33 along a, with a root mean square of 2.36. On their own k-mesh, these sums have 0.57 states per eV and atom at the Fermi level.", "The resistivity times λ is 27.9 × 10⁻¹⁶ Ω m² along b, 30.1 along c and 31.1 along a, with a harmonic mean of 29.6."]}, "run_times": {"this_property": ["r²SCAN single point with band energies, 10 runs (14 atoms, 144 k-points): from 13 s (bands at 42 k-points) to 49 s (bands at 875 k-points) on 16 vCPUs (AMD EPYC), summing to 5.1 min.", "BoltzTraP2, band interpolation and Boltzmann transport, 5 runs (14 atoms, 9 bands): from 2 s (42 irreducible k-points) to 18 s (1,750 irreducible k-points) on 4 vCPUs (Intel Xeon), summing to 31 s.", "Together these used 83 vCPU-minutes."]}}